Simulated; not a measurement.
{"formula": "Ba2GaBiAs", "space_group": "P2_1/m", "property": "orbital make-up of the electronic states", "method": {"name": "r²SCAN+rVV10, with Löwdin's projections of the states", "program": "our DFT code", "known_error": "In our tests on 61 crystals, our DFT code and VASP agreed within 0.05 eV on a centre and 1 point on a share nine times in ten, but another choice of orbitals often changes a share by 10 to 60% of itself, and typically moves a centre by 0.1 eV, or by 0.3 for an early metal's d and 0.7 for a metal's p."}, "notes": ["Our DFT code projects the states on free atoms' orbitals, made orthogonal by Löwdin's method, and our own script averages over energy, so counts and shares are approximate.", "A shell's centre is the mean energy of the middle 80% of its filled states, over all its element's atoms, and its marks are the means around their 10% and 90% points. Its count includes its share of the bonds, so a formally empty shell has one too.", "Energies are from the Fermi level, and states are counted down to −17 eV. A shell may have gaps between its marks, so its centre is a mean and needn't be a level. Weight in a distant band can pull a mark far out, and the centre too.", "Densities of states are of both spins, and are converged to about 5%, except beside narrow peaks and in dips. Those at the Fermi level are averaged over about 0.1 eV, so beside a steep edge they take in its tail.", "The rest of the states lies in shells that aren't named, such as most elements' outer s, or in no orbital, as between the atoms. Most metals' empty p shells aren't projected on, so their neighbours' counts and shares take in part of that weight.", "The empty d shell of Ba is projected on for the shares, and not for the counts.", "The d shell of Ba is wide enough to take in part of the neighbours' states, so its weight at the Fermi level can be too high.", "These states are calculated without spin–orbit coupling, which would split Ba 5p and Bi 6p."], "values": {"filled_shells": {"Ba 5p": {"electrons_per_atom": 6.0, "centre_eV": -13.96, "lower_mark_eV": -14.2, "upper_mark_eV": -13.4}, "Ga 4s": {"electrons_per_atom": 1.3, "centre_eV": -6.66, "lower_mark_eV": -11.1, "upper_mark_eV": -3.7}, "Ga 4p": {"electrons_per_atom": 2.3, "centre_eV": null, "lower_mark_eV": null, "upper_mark_eV": -0.4}, "Bi 6s": {"electrons_per_atom": 1.7, "centre_eV": -11.03, "lower_mark_eV": -11.6, "upper_mark_eV": -7.8}, "Bi 6p": {"electrons_per_atom": 4.0, "centre_eV": -2.32, "lower_mark_eV": -4.9, "upper_mark_eV": -1.3}, "As 4s": {"electrons_per_atom": 1.7, "centre_eV": -10.28, "lower_mark_eV": -12.4, "upper_mark_eV": -7.1}, "As 4p": {"electrons_per_atom": 4.5, "centre_eV": -2.11, "lower_mark_eV": -4.9, "upper_mark_eV": -1.2}}, "states_at_the_fermi_level_per_eV_per_atom": 0.43, "mean_states_per_eV_per_atom_in_ranges_from_the_fermi_level": {"−1.5 to 0 eV": 0.36, "−0.3 to 0 eV": 0.49, "0 to 0.3 eV": 0.42, "0 to 1.5 eV": 0.44}, "shares_at_the_fermi_level_percent": {"Ba 5d": 40, "Ga 4p": 23, "Bi 6p": 16, "As 4p": 9, "Ga 4s": 6, "Bi 6s": 2, "the rest": 4}, "states_at_the_fermi_level_per_eV_per_atom_of_its_element": {"Ba 5d": 0.43, "Ga 4s": 0.13, "Ga 4p": 0.5, "Bi 6s": 0.042, "Bi 6p": 0.35, "As 4s": 0.006, "As 4p": 0.19}}, "structure": {"cell": {"a": 7.697, "b": 4.712, "c": 10.27, "beta": 106.98}, "sites": [["Ba", "2e", 0.2127, 0.25, 0.399], ["Ba", "2e", 0.2499, 0.25, 0.9799], ["Ga", "2e", 0.5182, 0.25, 0.7192], ["Bi", "2e", 0.6849, 0.25, 0.2963], ["As", "2e", 0.8345, 0.25, 0.831]], "relaxed_in": "r²SCAN+rVV10", "starting_structure": "a calculated one from the Alexandria database"}, "ground_state": {"method": "r²SCAN+rVV10", "program": "our DFT code", "energy_above_hull_meV_per_atom": 68, "magnetic_order": "none"}, "notes_on_the_results": {"notes": ["Part of Ga 4p lies far down, among the s bands, which pull its lower mark down to −11.4 eV, and can pull its centre too, which comes out at −3.49 eV, so neither is given as a value.", "Within 1.5 eV of the Fermi level the density of states, per eV and atom and averaged over about 0.1 eV, is highest (1.09) at −1.45 eV. It stays above half of that from −2.28 to −1.18 eV, which reaches beyond those 1.5 eV. Unaveraged, it is under 0.002, as in a gap or a very light band, from about −0.79 to −0.49 eV."]}, "run_times": {"this_property": ["Our DFT code, r²SCAN+rVV10 single point with density of states, 2 runs (10 atoms, 160 k-points, 882-point k-mesh for the density of states): 55 to 61 s each on 16 vCPUs (AMD EPYC).", "Of these, the runs added for the analysis of the shells (methods run: r²SCAN+rVV10) used 15 vCPU-minutes.", "Of these, the runs added for the analysis of the Fermi level (methods run: r²SCAN+rVV10) used 16 vCPU-minutes.", "A calculation may also rest on runs that weren't added for it."]}}